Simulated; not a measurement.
{"formula": "Ba2BiIrO6", "space_group": "Fm-3m", "property": "optical response and colour of a metal", "method": {"name": "r²SCAN", "program": "dft", "known_error": "In our tests on 21 metals, its reflectance near 633 nm missed the measured one by 4 percentage points in the median, but by 19 to 28 in copper, TiN and AuAl₂, and in an earlier test by 38 in VN."}, "notes": ["The spectrum is that of independent particles, without local fields or spin–orbit coupling. The free electrons' damping isn't calculated, but taken as 0.1 eV. The transitions between bands are smeared by 0.1 eV, and their lifetimes, which would smooth peaks and dips, are left out.", "A reflectance is a flat surface's at normal incidence, and the colour is that of its mirror reflection in daylight. They and ε are means over polarisations. The film is free-standing and has that mean ε, and the sunlight is AM1.5G. The sphere is far smaller than the wavelength, and a value for a range is a mean over photon energy.", "These are the figures of the magnetic order that is given, and can change much with that order. The plasma energy and colour can be far off if the moments are false.", "The lowest plasmon is taken as the first energy at which ε₁ rises through zero with an ε₂ under 2, or under 5 if that zero is sharp. The strongest peak of energy loss can lie far higher.", "The remaining notes are on the crystal's structure and ground state.", "Without a U, r²SCAN can turn an insulating oxide or halide with moments into a metal.", "The magnetic orders were compared without spin–orbit coupling, which is strong on Ir, and can change which is lowest.", "r²SCAN can give a metal moments that are too large, or that the real one lacks, and can choose the wrong order."], "caution": "The crystal's structure or ground state is in some doubt; see the notes after the results.", "structure": {"cell": {"a": 8.498}, "sites": [["Ba", "8c", 0.25, 0.25, 0.25], ["Bi", "4a", 0, 0, 0], ["Ir", "4b", 0.5, 0.5, 0.5], ["O", "24e", 0.2683, 0, 0]], "relaxed_in": "r²SCAN", "starting_structure": "a calculated one from the Materials Project"}, "values": {"unscreened_plasma_energy_of_free_electrons_eV": 0.87, "lowest_plasmon_eV": 0.72, "interband_onset_eV": null, "width_of_clear_window_above_plasmon_eV": 1.58, "reflectance_percent": {"450 nm": 32, "550 nm": 26, "633 nm": 22, "650 nm": 22}, "permittivity_at_633_nm": {"ε1": 7.7, "ε2": 0.29}, "interband_ε2": {"0.5 eV": 2.1, "0.75 eV": 0.7, "1 eV": 0.64, "1.25 eV": 0.55, "1.5 eV": 0.39, "2 eV": 0.3, "3 eV": 6.6, "5 eV": 4.0}, "colour_CIELAB": {"L*": 58, "a*": -3, "b*": -7, "C*": 8}, "sunlight_absorbed_by_an_opaque_piece_percent": 77, "daylight_through_a_10_nm_film_percent": 75, "absorption_of_a_small_sphere_in_water_um2_per_um3": {"400 to 700 nm": 4.3, "700 to 1350 nm": 1.0}, "mean_interband_ε2_from_800_to_2500_nm": 0.69}, "ground_state": {"method": "r²SCAN", "program": "dft", "energy_above_hull_meV_per_atom": 26, "magnetic_order": "ferromagnetic"}, "notes_on_the_results": {"notes": ["With the transitions between bands, the lowest plasmon lies at 0.72 eV, where the mean ε₁ rises through zero and ε₂, with the free electrons' part, is 0.94.", "Up to 8 eV, the mean ε₂ of the transitions between bands has local peaks of 9.4 at 3.3 eV and 4.8 at 6.9 eV. It is already over 1 at 0.3 eV, the lowest energy that is looked at, so no onset is given. But it falls under 1 higher up. Counting only energies below 5 eV, it stays there longest from 0.60 eV, and that stretch ends at 2.29 eV. It stays under 1 from the plasmon up to 2.29 eV, which is a clear window of 1.58 eV.", "Between 0.5 and 5 eV, a small sphere of it in water absorbs with its most prominent peak at 0.60 eV, where its cross-section for each volume is 49 μm² per μm³ and ε is −3.5 + 1.3i. The sphere's plasmon needs ε₁ near −3.5 and a small ε₂.", "The remaining notes are on the crystal's structure and ground state.", "Another structure of this formula, one from the Materials Project in space group P-1, lies 5 meV per atom below the crystal.", "The Ir ions lie on a symmetry axis and, by a rough count from the net moment, may have their d level partly filled. Uniform strains that split it led to no clearly lower state, but no run started from a Jahn–Teller distortion that alternates from ion to ion. So r²SCAN could have missed a gap that needs such a distortion, or an order of the orbitals or charges.", "Spin–orbit coupling takes the ground state's density of states at the Fermi level from 0.41 to 0.18 per eV per atom."]}, "run_times": {"this_property": ["r²SCAN single point with independent-particle optics (10 atoms, 8×8×8 k-mesh, 62 empty bands, spin-polarised): 12 min on 4 vCPUs (AMD EPYC)."]}}